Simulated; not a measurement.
{"formula": "KTaWO6", "space_group": "Ima2", "property": "relaxed structure and formation energy", "method": {"name": "r²SCAN", "program": "dft", "known_error": "On oxides and halides in our tests, it missed measured formation enthalpies by 0.07 eV per atom and volumes by 1% on average. Its competing phases and elements may have used any of our builds. Put on one zero, their energies agreed within 0.13 meV per atom in nine of ten, but about one magnetic run in fifty ended in another state."}, "notes": ["The values with spin–orbit coupling rest on a further run, with no atom moved. All the others leave it out.", "The hull is built from a list of measured and predicted phases of these elements, in the same method. Most of those were relaxed by a learned potential and then loosely by DFT, which in a few left the potential's cell as it was.", "In our tests the cohesive energies of 22 transition metals missed by 0.4 eV per atom on average, and a compound carries its elements' errors in proportion.", "A label such as O1 counts that element's sites, in the structure's order.", "The formation energy is relative to bcc K, bcc Ta, bcc W and O₂ molecules.", "Our list of phases has no other structure of this formula, so none was compared.", "The relaxed crystal is itself among the listed phases, one from the Materials Project.", "In a wide-gap oxide of Ti, V, Nb, Ta, Mo or W, the gap in r²SCAN is typically 0 to 15% below the measured edge of absorption, by our tests."], "structure": {"cell": {"a": 7.33, "b": 10.117, "c": 7.619}, "sites": [["K", "4b", 0.25, 0.1652, 0], ["Ta", "4a", 0, 0, 0.3751], ["W", "4b", 0.25, 0.7413, 0.1554], ["O", "4b", 0.25, 0.0694, 0.3611], ["O", "4b", 0.25, 0.6774, 0.3699], ["O", "8c", 0.0691, 0.6293, 0.6852], ["O", "8c", 0.069, 0.6298, 0.051]], "relaxed_in": "r²SCAN", "before_relaxation": {"source": "a calculated one from the Alexandria database", "space_group": "Ima2", "cell": {"a": 7.434, "b": 10.468, "c": 7.46}, "sites": [["K", "4b", 0.25, 0.1596, 0], ["Ta", "4a", 0, 0, 0.3964], ["W", "4b", 0.25, 0.7489, 0.1538], ["O", "4b", 0.25, 0.0654, 0.3842], ["O", "4b", 0.25, 0.6896, 0.3921], ["O", "8c", 0.0663, 0.6266, 0.7012], ["O", "8c", 0.066, 0.6284, 0.077]]}}, "values": {"formation_energy_eV_per_atom": -2.688, "energy_above_hull_meV_per_atom": 0, "cohesive_energy_eV_per_atom": 6.45, "band_gap_eV": 3.74, "gap_is_direct": false, "least_direct_gap_eV": 3.94, "density_g_per_cm3": 5.88, "volume_Å3_per_atom": 15.69, "magnetic_order": "none", "formation_energy_with_spin_orbit_eV_per_atom": -2.68, "band_gap_with_spin_orbit_eV": 3.7, "least_direct_gap_with_spin_orbit_eV": 3.87, "dimensions_of_bonding": 3, "is_polar": true, "nearest_neighbours_Å": {"W–O": 1.76, "Ta–O": 1.94, "K–O": 2.76}, "neighbours": {"K": "6 O at 2.76 to 3.15 Å [3 more O at 3.55 to 3.60 Å]", "Ta": "6 O (2 at 1.94, 2 at 1.97 and 2 at 2.01 Å) [TaO₆ octahedron]", "W": "6 O (5 at 1.76 to 1.91 and 1 at 2.33 Å) [WO₆ octahedron, uneven bonds, angles 80 to 100°]", "O1": "2 Ta at 1.97 Å (138° apart) and 2 K at 2.89 and 2.92 Å", "O2": "2 W at 1.76 and 2.33 Å (138° apart)", "O3": "1 W at 1.88 Å, 1 Ta at 2.01 Å (W–O–Ta 136°) and 1 K at 2.76 Å", "O4": "1 W at 1.91 Å, 1 Ta at 1.94 Å (W–O–Ta 150°) and 1 K at 3.15 Å"}, "shortest_distances_of_other_pairs_Å": {"Ta–W": 3.61, "Ta–Ta": 3.67, "K–Ta": 3.78, "W–W": 3.81, "K–W": 3.97}, "lowest_mixture_of_other_formulas": [{"formula": "KTaW2O9", "space_group": "P1", "share_of_atoms": 0.481, "formation_energy_eV_per_atom": -2.572, "structure_is_from": "the Materials Project"}, {"formula": "K2Ta4O11", "space_group": "R-3c", "share_of_atoms": 0.315, "formation_energy_eV_per_atom": -3.022, "structure_is_from": "the Materials Project"}, {"formula": "K2W2O7", "space_group": "P2_1/c", "share_of_atoms": 0.204, "formation_energy_eV_per_atom": -2.396, "structure_is_from": "the Materials Project"}], "energy_above_that_mixture_meV_per_atom": -10}, "notes_on_the_results": {"notes": ["DFT reaches this structure both by itself and after a learned potential has taken the relaxation's first steps. No distortion of lower symmetry was looked for, except any that an order of spins or orbitals brings, so the crystal may be unstable against one.", "Through its 6 O, Ta shares corners with 2 Ta (Ta–O–Ta 138°) and 4 W. Through its 6 O, W shares corners with 4 Ta and 2 W (W–O–W 138°). That count leaves out K.", "No moments survive from a start with parallel spins.", "The band gap is indirect, from the zone-boundary point k = (0, 1, 0) to Γ. The least direct gap lies at the zone-boundary point k = (0, 0.5, 0.5). Here k is in the reciprocal axes of the conventional cell."]}, "run_times": {"relaxation_and_ground_state": ["The learned potential PET-MAD, first guess at the structure, which DFT may not use (18 atoms): 16 s on 4 vCPUs (AMD EPYC).", "r²SCAN single point, 4 runs (18 atoms): from 11 s (3×3×3 k-mesh) to 34 s (45 k-points, spin-polarised) on 4 vCPUs (Intel Xeon), summing to 89 s.", "r²SCAN relaxation (18 atoms, 45 k-points, 9 steps): 18 s on 16 vCPUs (Intel Xeon).", "r²SCAN relaxation (18 atoms, 3×3×3 k-mesh, 8 steps): 25 s on 4 vCPUs (Intel Xeon).", "r²SCAN single point with band energies, 2 runs (18 atoms, 45 k-points): 8 s (bands at 38 k-points) and 11 s (bands at 55 k-points) on 16 vCPUs (AMD EPYC).", "r²SCAN+SOC single point with band energies (18 atoms, 3×3×3 k-mesh, bands at 11 k-points): 11 s on 16 vCPUs (AMD EPYC).", "Together these used 21 vCPU-minutes."]}}